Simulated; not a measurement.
{"formula": "CsMn2O4", "space_group": "Pmmn", "property": "effective masses", "method": {"name": "r²SCAN+U without spin–orbit coupling or phonons, as the bare bands' conductivity masses, averaged over each edge's carriers at 300 K", "program": "The DFT code and BoltzTraP2 26.3.1", "known_error": "We have no test on magnets, whose masses depend strongly on the functional and the U."}, "notes": ["A carrier's mass is the harmonic mean over directions.", "The distance to the next band is the least at one k-point, among the states within 0.1 eV of the edge.", "A density-of-states mass is that of one band with both spins which would hold as many carriers.", "The moments are held in their order, which a real crystal may have lost at 300 K. Another order, even of nearly the same energy, can halve or double a heavy mass.", "These masses can depend strongly on the U, and with the same U two codes differed by a quarter in one of our tests. Real carriers in such a crystal may hop as small polarons, which are left out.", "Coordinates of k are in the reciprocal axes of the conventional cell.", "The remaining notes are on the crystal's structure and ground state.", "In our tests on oxides, the gap in r²SCAN with a U missed measured ones by 0.5 eV on average, and was about as often too wide as too narrow.", "r²SCAN+U can choose the wrong magnetic order, or give one to a crystal that really has none."], "caution": "Some of these results are doubtful; see the notes after them.", "values": {"electron_mass_mₑ": 1.3, "electron_masses_by_direction_mₑ": {"along c": 0.73, "along a": 1.7, "along b": 2.4}, "electron_density_of_states_mass_mₑ": 0.81, "effective_density_of_conduction_states_at_300_K_per_cm3": 1.8e+19, "conduction_bottom_at": "zone-boundary point k = (0, 0, 0.5)", "distance_to_the_next_conduction_band_of_its_spin_eV": 0.0, "distance_to_the_conduction_bottom_of_the_other_spin_eV": 0.79, "hole_mass_mₑ": 2.3, "hole_masses_by_direction_mₑ": {"along c": 1.1, "along a": 2.6, "along b": 19}, "hole_density_of_states_mass_mₑ": 2.2, "effective_density_of_valence_states_at_300_K_per_cm3": 8.2e+19, "valence_top_at": "zone-boundary point k = (0, 0, 0.5)", "distance_to_the_next_valence_band_of_its_spin_eV": 0.0, "distance_to_the_valence_top_of_the_other_spin_eV": 1.59}, "structure": {"origin_choice": 2, "cell": {"a": 5.735, "b": 13.937, "c": 5.331}, "sites": [["Cs", "2a", 0.25, 0.25, 0.1372], ["Cs", "2b", 0.25, 0.75, 0.3956], ["Mn", "4c", 0, 0, 0], ["Mn", "4e", 0.25, 0.0021, 0.5014], ["O", "4e", 0.25, 0.0659, 0.8232], ["O", "4e", 0.25, 0.562, 0.1761], ["O", "8g", 0.0018, 0.5771, 0.6261]], "relaxed_in": "r²SCAN+U (U = 1.7 eV on Mn)", "starting_structure": "a guess, made by putting other elements into another crystal's structure, and relaxing or resizing it with learned potentials"}, "ground_state": {"method": "r²SCAN+U", "program": "dft", "energy_above_hull_meV_per_atom": 0, "magnetic_order": "ferromagnetic", "kind_of_order_is_decided_in_this_method": false}, "notes_on_the_results": {"notes": ["The gap of these bands, 1.00 eV, is well under HSE06's, 2.28, but HSE06 can overstate the gaps of such compounds, so either may be the nearer.", "The remaining notes are on the crystal's structure and ground state.", "The magnetic order is undecided, since the lowest states are too close to rank with confidence.", "The gap depends on the order: in r²SCAN+U and on the same k-points, another state, with opposed spins and no net moment, has a gap that is 0.11 eV wider."]}, "run_times": {"this_property": ["r²SCAN+U single point with band energies, 5 runs (28 atoms, 128 k-points, spin-polarised): from 66 s (bands at 36 k-points) to 3.4 min (bands at 206 k-points) on 16 vCPUs (Intel Xeon), summing to 11 min.", "BoltzTraP2, band interpolation and Boltzmann transport (28 atoms, 8 bands, 318 irreducible k-points): 4 s on 4 vCPUs (Intel Xeon).", "Together these used 2.9 vCPU-hours."]}}